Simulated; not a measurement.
{"formula": "CsNiAcF6", "space_group": "Imma", "property": "electric field gradients and quadrupole couplings", "method": {"name": "r²SCAN+U (U = 2.4 eV on Ni)", "program": "our DFT code", "known_error": "In our tests on 74 crystals, none a known magnet or with a U, 83 quadrupole couplings lay typically 10% from the measured ones, but small ones can be far off, and in four salts with nearly degenerate d orbitals Fe's Mössbauer splittings were mostly 1.6 to 3 times too large."}, "notes": ["The gradients are for atoms at rest. Vzz is the tensor's principal value of largest size. A coupling is the size of eQVzz/h, for the isotope's tabulated quadrupole moment Q (Stone, IAEA, INDC(NDS)-0833, 2021). A site's number counts its element's sites in the structure's order.", "The gradient at Ni is less sure than the known error says. In our repeats of gradients over 0.3 × 10²¹ V/m² that passed our other checks, our DFT code's and VASP's sizes differed by over a quarter at 17 of 48 sites of Ni and 12 of 44 of Ir, against 4% of all others.", "We haven't compared a gradient at Ac with measurement, so the known error doesn't cover it.", "The gradients are those of the magnetic state, whose order, uneven filling of the orbitals or slight distortion can give a site a gradient or an asymmetry that the structure's symmetry forbids. Where it makes a site's atoms differ, the largest is given. An NQR line leaves out the hyperfine field of that order, which would split it.", "The values leave out spin–orbit coupling.", "The remaining notes are on the crystal's structure and ground state.", "In our tests on five chlorides and bromides, the gap in r²SCAN with a U was up to 1.5 eV too narrow. We have tested no fluoride, whose gap may be several eV too narrow.", "r²SCAN+U can choose the wrong magnetic order, or give one to a crystal that really has none."], "caution": "Some of these results are doubtful; see the notes after them.", "structure": {"cell": {"a": 7.599, "b": 8.349, "c": 10.285}, "sites": [["Cs", "4e", 0, 0.25, 0.5813], ["Ni", "4c", 0.25, 0.25, 0.25], ["Ac", "4a", 0, 0, 0], ["F", "4e", 0, 0.25, 0.1739], ["F", "4e", 0, 0.25, 0.8769], ["F", "16j", 0.2258, 0.0767, 0.3828]], "relaxed_in": "r²SCAN+U (U = 2.4 eV on Ni)", "starting_structure": "a calculated one from the Alexandria database"}, "values": {"sites": {"Cs": {"Vzz_1e21_V_per_m2": 7.51, "asymmetry": 0.13, "Vzz_axis": "along a", "isotope": "133Cs", "quadrupole_coupling_size_MHz": 0.622, "highest_NQR_line_MHz": 0.133}, "Ni": {"Vzz_1e21_V_per_m2": 4.08, "asymmetry": 0.01, "isotope": "61Ni", "quadrupole_coupling_size_MHz": 16.0, "highest_NQR_line_MHz": 7.99}, "Ac": {"Vzz_1e21_V_per_m2": -26.0, "asymmetry": 0.88}, "F1": {"Vzz_1e21_V_per_m2": -3.73, "asymmetry": 0.87}, "F2": {"Vzz_1e21_V_per_m2": 0.48, "asymmetry": 0.4}, "F3": {"Vzz_1e21_V_per_m2": 5.18, "asymmetry": 0.13}}}, "ground_state": {"method": "r²SCAN+U", "program": "our DFT code", "energy_above_hull_meV_per_atom": 87, "magnetic_order": "antiferromagnetic"}, "notes_on_the_results": {"notes": ["Where the asymmetry is near 1, Vzz's sign and axis say little."]}, "run_times": {"this_property": ["Our DFT code, r²SCAN+U single point with electric field gradients (18 atoms, 5×5×5 k-mesh, spin-polarised): 55 s on 16 vCPUs (Intel Xeon)."]}}